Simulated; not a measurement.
{"formula": "YCoTeO6", "space_group": "P-31c", "property": "large polarons", "method": {"name": "r²SCAN+U (U = 2.3 eV on Co), by Fröhlich's model and Feynman's solution of it, from the band masses, the Born charges and the vibrations at Γ", "program": "dft", "known_error": "In our tests on six simple semiconductors and halides, the electrons' coupling lay within 20% of the value that follows from measurements in five (listed by Devreese, arXiv:cond-mat/0004497) and was half of it in CuCl (whose measured phonon we took from memory), and holes, edges of d or f bands and compounds of Pb, Bi or Po weren't tested."}, "notes": ["Spin–orbit coupling is left out. Where an edge is made of the levels of Te, other than s levels, it can change that carrier's mass severalfold, and the other values change with the mass.", "Masses are in electron masses, at the polar phonons' energy from each band edge, and α is the Fröhlich coupling. The model leaves out short-range forces, which can trap a carrier whatever its α.", "Here k is in the reciprocal vectors of the cell that is given.", "The remaining notes are on the crystal's structure and ground state.", "In a compound of low-spin Fe, Co or Ni without moments, the gap in r²SCAN+U can be too wide as well as too narrow."], "values": {"electron_frohlich_coupling": 5.5, "electron_polaron_binding_meV": 359, "electron_polaron_mass_m_e": null, "hole_frohlich_coupling": 5.97, "hole_polaron_binding_meV": null, "hole_polaron_mass_m_e": null, "mean_longitudinal_polar_phonon_meV": 60}, "structure": {"cell": {"a": 5.005, "c": 9.824}, "sites": [["Y", "2b", 0, 0, 0], ["Co", "2c", "1/3", "2/3", 0.25], ["Te", "2d", "2/3", "1/3", 0.25], ["O", "12i", 0.0021, 0.3646, 0.1418]], "relaxed_in": "r²SCAN+U (U = 2.3 eV on Co)", "starting_structure": "a guess, made by putting other elements into another crystal's structure, and relaxing or resizing it with learned potentials"}, "ground_state": {"method": "r²SCAN+U", "program": "dft", "energy_above_hull_meV_per_atom": 0, "magnetic_order": "none"}, "notes_on_the_results": {"notes": ["ε∞ is 4.29 and ε₀ is 11.9, and 1/ε∞ − 1/ε₀, as a mean over directions, is 0.150. The longitudinal polar modes that screen most lie between 26 and 92 meV. One mean stands for them only roughly.", "Electrons, at a point near k = (0.25, 0.25, 0.4): the conductivity mass is 6.5, and α uses ⟨√m⟩² = 5.5. Summed over the polar modes, α is 5.50, and with a mean phonon of 60 meV the length √(ħ/2mω) is 3.4 Å. The polaron is bound by 359 meV, and its mass is 33. With the band's anisotropy, the coupling adds to the polaron's mass, to first order, as α = 5.61 would in a round band. The polaron's mass counts as no value, since at so strong a coupling it rises steeply with any error in α, and the carrier may trap itself. The conductivity mass and the polaron's mass are unsure, since they depend on how the band is interpolated and averaged between the calculated directions.", "Holes, at a point near k = (0.57, −0.26, 0.39): the conductivity mass is 5.9, and α uses ⟨√m⟩² = 6.8. Summed over the polar modes, α is 5.97, and with a mean phonon of 61 meV the length √(ħ/2mω) is 3.1 Å. The polaron is bound by 404 meV, and its mass is 56. With the band's anisotropy, the coupling adds to the polaron's mass, to first order, as α = 7.22 would in a round band. By direction and band, the masses run from about 2.8 to 19 or more, so one mass stands for them only roughly. The polaron's binding and mass count as no value, since so strongly coupled a carrier may well trap itself and hop, which a large polaron's model doesn't describe.", "Each band within 0.12 eV of an edge is calculated out to 0.4 Å⁻¹ from it, and interpolated smoothly between the calculated directions. The conductivity mass is from the carriers' mean squared speed in those bands, by Boltzmann's weights. Their kT is set to two fifths of the phonons' energy, so that a parabolic band's current would be carried at that energy.", "For the coupling and the range of masses, a band is taken as a parabola in each direction, which understates α and the polaron's mass where it flattens further out. Where it doesn't reach the phonons' energy, the parabola is fitted where it comes nearest to that, and is rough. In the coupling, a split-off band counts by its Boltzmann factor at 300 K, or is left out if it's over 0.04 eV away and flat in some direction. A polaron's mass is the conductivity mass times the factor that Feynman's whole solution gives for the ellipsoid that best fits its band."]}, "run_times": {"this_property": ["r²SCAN+U DFPT Γ-point phonons, permittivity and Born charges with their ground state (18 atoms, 48 k-points, further k-points of its own for the field's response): 36 s on 16 vCPUs (AMD EPYC).", "r²SCAN+U single point with band energies, 2 runs (18 atoms, 256 k-points): 14 s (bands at 196 k-points) and 20 s (bands at 393 k-points) on 16 vCPUs (AMD EPYC).", "r²SCAN+U single point with band energies (18 atoms, 256 k-points, bands at 1 k-point): 18 s on 4 vCPUs (AMD EPYC).", "Together these used 20 vCPU-minutes."]}}